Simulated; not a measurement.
{"formula": "NiIr2Pt", "space_group": "I-4m2", "property": "Mössbauer parameters", "of": {"nucleus": "193Ir"}, "method": {"name": "r²SCAN", "program": "dft", "known_error": "These runs use the DFT code's usual PAW data, as the ground state did."}, "notes": ["The hyperfine field rests on the calculated magnetic order, leaves out its orbital and dipolar parts, which can be as large, and isn't given as a value. It has hardly been tested at this nucleus, and may be several times off.", "Spin–orbit coupling is left out, which can move the gradients at and beside Ir and Pt. In our tests it moved some heavy elements' by next to nothing, and Bi's in Bi₂Se₃ by over half.", "The gradients are those of the magnetic state, whose order, uneven filling of the orbitals or slight distortion can give a site a gradient or an asymmetry that the structure's symmetry forbids.", "The remaining notes are on the crystal's structure and ground state.", "r²SCAN can give a metal moments that are too large, or that the real one lacks, and can choose the wrong order."], "structure": {"cell": {"a": 3.798, "c": 7.566}, "sites": [["Ni", "2a", 0, 0, 0], ["Ir", "2b", 0, 0, 0.5], ["Ir", "2c", 0, 0.5, 0.25], ["Pt", "2d", 0, 0.5, 0.75]], "relaxed_in": "r²SCAN", "starting_structure": "a calculated one from the Alexandria database"}, "values": {"sites": {"Ir1": {"isomer_shift_mm_per_s": 0.06, "quadrupole_splitting_mm_per_s": -0.67, "Vzz_1e21_V_per_m2": -4.36, "asymmetry": 0, "Vzz_axis": "along c", "contact_hyperfine_field_T": null}, "Ir2": {"isomer_shift_mm_per_s": 0.11, "quadrupole_splitting_mm_per_s": 0.48, "Vzz_1e21_V_per_m2": 3.08, "asymmetry": 0, "Vzz_axis": "along c", "contact_hyperfine_field_T": null}}, "mean_isomer_shift_mm_per_s": 0.08}, "ground_state": {"method": "r²SCAN", "program": "dft", "energy_above_hull_meV_per_atom": 66, "magnetic_order": "ferromagnetic"}, "notes_on_the_results": {"notes": ["The parameters are for atoms at rest. Velocities are for the γ ray of 73 keV. The splitting has the sign of eQVzz, for the ground level's tabulated quadrupole moment Q of +751 mb (Stone, IAEA, INDC(NDS)-0833, 2021). A site's number counts its element's sites in the structure's order.", "At Ir1 the calculation gives a contact hyperfine field of −30.1 T, counted as positive along the crystal's net spin moment.", "At Ir2 the calculation gives a contact hyperfine field of −13.9 T, counted as positive along the crystal's net spin moment.", "By Löwdin's projections in the DFT code, Ir1's d orbitals hold 7.90 electrons, and dxy + dx²−y² − (dxz + dyz)/2 − dz² is +0.08, with z along the axis of Vzz; Ir2's d orbitals hold 7.93 electrons, and dxy + dx²−y² − (dxz + dyz)/2 − dz² is +0.02, with z along the axis of Vzz. These counts move charge from anions to cations, so they compare only between sites with like neighbours, and to about 0.03 electron. A positive imbalance makes Vzz more positive, but uneven p orbitals, which aren't counted, often outweigh it.", "The isomer shift is against Ir metal, from the density at the nucleus by a straight line that is fitted to the measured shifts of 7 sites. So few sites make the known error itself unsure, and five of them are complex ions, which we calculated in salts of our own choice."]}, "run_times": {"this_property": ["r²SCAN single point with electric field gradients (4 atoms, 18,000 k-points, spin-polarised): 2.6 min on 16 vCPUs (Intel Xeon).", "r²SCAN single point with electric field gradients on a coarser k-mesh as a check (4 atoms, 7,776 k-points, spin-polarised): 2.5 min on 4 vCPUs (Intel Xeon).", "r²SCAN single point (4 atoms, 4,800 k-points, spin-polarised): 3.1 min on 4 vCPUs (Intel Xeon).", "Together these used 64 vCPU-minutes."]}}